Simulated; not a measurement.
{"formula": "KCu3S2", "space_group": "C2/m", "property": "an insulator's quasiparticle gap, as photoemission measures it", "method": {"name": "G₀W₀, starting from the crystal as relaxed in r²SCAN", "program": "dft", "settings": {"start": "r²SCAN"}, "as_run": ["G₀W₀ from r²SCAN, by the DFT code, on the structure that r²SCAN relaxed in the DFT code, with the screening's full dependence on frequency and without spin–orbit coupling or phonons."], "by_quantity": ["band gap, least direct gap: G₀W₀ from r²SCAN"], "in_general": "One step of many-body perturbation theory corrects a starting functional's band edges for screened exchange and correlation. Excitons, phonons and spin–orbit coupling, which usually lower absorption edges, are left out. Started from r²SCAN it averaged 0.1 eV above 24 simple solids' measured gaps, and started from HSE06 0.3, scattering by 0.2. Those tests extrapolated the basis, where this calculation takes the DFT code's correction for it, and their errors needn't hold where compact d or f levels form a band edge. The DFT code calculates the quasiparticle levels. Our own scripts extrapolate them in k-points, apply the DFT code's correction for the incomplete basis, interpolate the corrections onto the crystal's denser bands, and for heavy atoms may estimate spin–orbit coupling from its effect in r²SCAN."}, "notes": ["G₀W₀ from r²SCAN, by the DFT code, on the structure that r²SCAN relaxed in the DFT code, with the screening's full dependence on frequency and without spin–orbit coupling or phonons."], "caution": "Some of these results are doubtful; see the notes after them.", "structure": {"cell": {"a": 14.52, "b": 3.869, "c": 8.246, "beta": 113.04}, "sites": [["K", "4i", 0.1338, 0, 0.0434], ["Cu", "4i", 0.0649, 0, 0.4115], ["Cu", "4i", 0.31, 0, 0.5799], ["Cu", "4i", 0.4061, 0, 0.3614], ["S", "4i", 0.1935, 0, 0.691], ["S", "4i", 0.4774, 0, 0.7589]], "relaxed_in": "r²SCAN", "starting_structure": "a measured one from the Crystallography Open Database"}, "values": {"band_gap_by_G₀W₀_from_r²SCAN_in_eV": 1.54, "least_direct_gap_by_G₀W₀_from_r²SCAN_in_eV": 1.62, "excess_of_the_least_direct_gap_over_the_band_gap_by_G₀W₀_from_r²SCAN_in_eV": 0.08}, "notes_on_the_results": {"notes": ["Band gap by G₀W₀: 1.54 eV, indirect, from the zone-boundary point k = (1, 0, −0.5) to Γ. The least direct gap is 1.62 eV, at Γ. Here k is in the reciprocal axes of the conventional cell.", "In r²SCAN, G₀W₀'s two edge states lie 0.77 eV apart. With bare exact exchange in place of r²SCAN's exchange and correlation they would lie 8.5 eV apart, so screening takes back 7.0 eV. The quasiparticles' weights Z are 0.71 at the top and 0.76 at the bottom.", "Convergence: 30 k-points, with the screening and the empty bands cut off at 100 eV, give an unconverged 1.12 eV between the final edge states. Extrapolating the mesh, from 15 and 30 points, changes that by +0.06 eV. The DFT code's own correction for the incomplete basis, taken from two further runs on that finer mesh, one without it and one with it and with the program's own choice of bands and screening cutoff, changes those states' separation by +0.35 eV. An edge lies between the mesh's points, where the correction is interpolated. The numerical error is about ±0.26 eV, mostly from the basis. That error's share from the basis isn't measured for this crystal, but is taken as 40% of the correction, and at least 0.25 eV.", "The compact d levels of Cu converge very slowly with the basis in GW, so where they form a band edge, the gap rests on the DFT code's correction for that basis, and may be off by a few tenths of an eV. Spin–orbit coupling changes r²SCAN's gap by under 0.02 eV."], "on_the_method": {"caveats": ["The compact d levels of Cu converge very slowly with the basis in GW, so where they form a band edge, the gap rests on the DFT code's correction for that basis, and may be off by a few tenths of an eV.", "An edge lies between the mesh's points, where the correction is interpolated. The numerical error is about ±0.26 eV, mostly from the basis. That error's share from the basis isn't measured for this crystal, but is taken as 40% of the correction, and at least 0.25 eV."], "uncertainty_of_the_calculation": {"band gap": "0.26 eV"}}}, "run_times": {"this_calculation": ["G₀W₀@r²SCAN quasiparticle energies with their ground state (12 atoms, 15 k-points, 562 bands, 100 eV screening cutoff): 29 s on 4 vCPUs (AMD EPYC).", "G₀W₀@r²SCAN quasiparticle energies with their ground state (12 atoms, 30 k-points, 562 bands, 100 eV screening cutoff): 18 s on 16 vCPUs (Intel Xeon).", "G₀W₀@r²SCAN quasiparticle energies without the basis correction, with their ground state (12 atoms, 30 k-points, 562 bands, 100 eV screening cutoff): 2.3 min on 4 vCPUs (Intel Xeon).", "G₀W₀@r²SCAN quasiparticle energies with the basis correction, with their ground state (12 atoms, 30 k-points, 373 bands, 101 eV screening cutoff): 2.1 min on 4 vCPUs (Intel Xeon).", "r²SCAN single point with band energies (12 atoms, 108 k-points, bands at 11 k-points): 17 s on 4 vCPUs (AMD EPYC).", "r²SCAN+SOC single point with band energies (12 atoms, 80 k-points, with a search for the band edges over many further k-points): 16 s on 16 vCPUs (AMD EPYC).", "Together these used 30 vCPU-minutes."]}}